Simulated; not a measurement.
{"formula": "KAlAs2O7", "space_group": "P-1", "property": "phonon spectrum", "method": {"name": "harmonic phonons by finite displacements in r²SCAN", "program": "The DFT code for the forces and phonopy 4.13 for the interpolation, with our own scripts for the force constants and sums", "known_error": "In our tests of r²SCAN on insulators without moments, the highest optical frequency at Γ, without any longitudinal shift, was typically 1.3% from the measured one (91 crystals) and the entropy at 298 K 1.2% (62), with nine in ten within about 6 and 4%, but one soft polar mode was 30% too low."}, "notes": ["The force constants are from frozen waves at 8 distinct wavevectors, on a superlattice that is at least 12 Å across.", "The LO–TO splitting is from Born charges and ε∞ found by perturbation theory with r²SCAN.", "The optical frequencies at Γ are without the shift of the longitudinal modes.", "The sums over the modes are given whether or not the crystal survives to each temperature, and leave out anharmonicity and thermal expansion.", "An instability between the calculated wavevectors could be missed, as could a weak one to a uniform strain.", "The Debye temperature is that of a Debye spectrum with the same mean frequency, and can lie far from the usual one, which rests on the sound waves.", "The dispersion's lines are in the reciprocal axes of the conventional cell, and run from Γ up to the wave that doubles the primitive cell. A point with * is interpolated, which is least sure for the lowest branches, and can make a real mode imaginary. At ζ = 0 the longitudinal modes have their shift for that direction.", "Wavevectors q are in the reciprocal axes of the conventional cell.", "The remaining notes are on the crystal's structure and ground state.", "The gap in r²SCAN is typically 20 to 30% too narrow, by our tests."], "structure": {"cell": {"a": 6.21, "b": 6.3, "c": 8.142, "alpha": 96.43, "beta": 104.74, "gamma": 102.87}, "sites": [["K", "1a", 0, 0, 0], ["K", "1b", 0, 0, 0.5], ["Al", "2i", 0.3763, 0.692, 0.2259], ["As", "2i", 0.173, 0.4678, 0.8109], ["As", "2i", 0.4872, 0.2459, 0.3357], ["O", "2i", 0.0955, 0.6909, 0.2775], ["O", "2i", 0.2153, 0.6503, 0.9865], ["O", "2i", 0.2235, 0.6282, 0.6512], ["O", "2i", 0.3191, 0.3825, 0.2198], ["O", "2i", 0.3371, 0.2898, 0.8212], ["O", "2i", 0.4216, 0.9947, 0.2203], ["O", "2i", 0.4564, 0.2468, 0.5328]], "relaxed_in": "r²SCAN", "starting_structure": "a measured one from the Crystallography Open Database"}, "values": {"has_imaginary_modes": false, "highest_frequency_cm-1": 1014, "optical_frequencies_at_gamma_cm-1": [30, 74, 93, 103, 111, 120, 128, 135, 142, 153, 157, 172, 182, 188, 193, 208, 209, 214, 233, 239, 242, 252, 268, 281, 286, 305, 306, 325, 326, 327, 348, 351, 358, 382, 397, 416, 417, 441, 441, 465, 480, 483, 494, 497, 504, 508, 511, 580, 601, 724, 728, 872, 876, 879, 880, 886, 896, 901, 905, 917, 924, 967, 996], "highest_longitudinal_frequency_at_gamma_cm-1": 1000, "frequencies_at_zone_boundary_cm-1": {"q = (1/2, 1/2, 0)": [21, 56, 66, 74, 101, 109, 110, 119, 133, 133, 140, 149, 160, 162, 168, 175, 195, 200, 210, 211, 217, 241, 252, 264, 273, 276, 283, 296, 299, 307, 314, 316, 341, 343, 359, 360, 370, 374, 378, 389, 417, 422, 452, 461, 480, 488, 528, 537, 546, 551, 600, 613, 740, 741, 850, 851, 878, 889, 907, 908, 915, 917, 929, 933, 993, 1002], "q = (1/2, 0, 0)": [26, 68, 76, 76, 97, 102, 115, 117, 125, 132, 132, 147, 149, 158, 181, 186, 190, 192, 203, 212, 218, 242, 245, 252, 267, 268, 279, 283, 291, 293, 313, 336, 336, 339, 348, 370, 373, 390, 401, 411, 423, 449, 458, 473, 476, 492, 506, 518, 546, 552, 591, 600, 741, 755, 856, 876, 881, 882, 906, 908, 912, 917, 926, 928, 978, 994], "q = (0, 1/2, 0)": [32, 66, 67, 78, 102, 104, 112, 126, 138, 140, 141, 142, 152, 155, 159, 180, 186, 204, 211, 213, 214, 234, 243, 257, 258, 277, 285, 290, 292, 307, 326, 330, 335, 342, 355, 356, 374, 383, 388, 401, 420, 442, 472, 480, 483, 486, 502, 506, 532, 565, 588, 602, 737, 749, 865, 875, 878, 880, 891, 897, 909, 913, 928, 937, 998, 1004], "q = (1/2, 1/2, 1/2)": [44, 45, 61, 78, 86, 110, 113, 118, 133, 138, 144, 151, 156, 168, 171, 185, 185, 200, 207, 211, 226, 240, 242, 253, 276, 279, 283, 290, 301, 311, 320, 321, 334, 344, 345, 356, 370, 374, 389, 412, 421, 426, 451, 471, 476, 483, 529, 531, 549, 558, 596, 610, 736, 740, 849, 850, 878, 881, 905, 909, 911, 920, 933, 936, 990, 1007], "q = (1/2, 0, 1/2)": [45, 60, 82, 91, 98, 103, 113, 121, 122, 136, 140, 150, 156, 156, 166, 175, 185, 190, 207, 217, 227, 228, 240, 254, 261, 267, 270, 287, 288, 298, 319, 322, 334, 345, 357, 372, 388, 406, 410, 426, 428, 433, 457, 471, 485, 491, 497, 515, 541, 560, 583, 602, 731, 759, 857, 873, 879, 879, 904, 905, 913, 916, 926, 937, 978, 997], "q = (0, 0, 1/2)": [50, 55, 67, 68, 71, 74, 113, 116, 120, 122, 132, 134, 143, 144, 170, 174, 180, 185, 205, 215, 222, 237, 238, 246, 261, 269, 284, 298, 301, 309, 316, 327, 332, 344, 370, 383, 383, 393, 405, 407, 449, 460, 477, 485, 488, 495, 499, 500, 518, 525, 599, 599, 726, 728, 875, 877, 878, 881, 888, 897, 905, 908, 937, 949, 986, 994], "q = (0, 1/2, 1/2)": [50, 57, 76, 95, 100, 109, 112, 116, 126, 140, 143, 146, 148, 149, 161, 166, 193, 199, 203, 223, 225, 228, 243, 245, 272, 282, 286, 289, 290, 306, 314, 329, 340, 341, 360, 371, 380, 381, 392, 407, 426, 435, 449, 471, 481, 493, 512, 514, 539, 567, 596, 596, 730, 752, 863, 878, 878, 880, 889, 899, 910, 917, 927, 939, 980, 1014]}, "dispersion_cm-1": {"(ζ, 0, 0)": {"ζ = 0": [0, 0, 0, 30, 77, 93, 103, 115, 120, 128, 136, 144, 153, 157, 173, 182, 188, 195, 209, 209, 214, 233, 242, 246, 251, 269, 281, 288, 306, 306, 326, 326, 335, 351, 356, 359, 382, 397, 416, 420, 441, 445, 465, 483, 487, 494, 504, 507, 511, 543, 594, 601, 724, 757, 876, 877, 880, 886, 892, 901, 903, 917, 923, 942, 967, 996], "ζ = 1/4*": [27, 46, 50, 70, 84, 107, 109, 116, 119, 127, 134, 138, 147, 162, 175, 182, 186, 197, 205, 213, 218, 236, 244, 252, 257, 266, 278, 286, 292, 304, 327, 331, 336, 345, 351, 362, 377, 393, 407, 423, 433, 444, 460, 475, 478, 492, 503, 517, 533, 548, 592, 601, 731, 757, 865, 876, 881, 883, 901, 905, 907, 914, 924, 936, 973, 996], "ζ = 1/2": [26, 68, 76, 76, 97, 102, 115, 117, 125, 132, 132, 147, 149, 158, 181, 186, 190, 192, 203, 212, 218, 242, 245, 252, 267, 268, 279, 283, 291, 293, 313, 336, 336, 339, 348, 370, 373, 390, 401, 411, 423, 449, 458, 473, 476, 492, 506, 518, 546, 552, 591, 600, 741, 755, 856, 876, 881, 882, 906, 908, 912, 917, 926, 928, 978, 994]}, "(0, ζ, 0)": {"ζ = 0": [0, 0, 0, 35, 74, 93, 103, 112, 120, 132, 135, 148, 153, 157, 173, 182, 188, 194, 208, 209, 214, 233, 241, 244, 251, 281, 285, 290, 305, 306, 325, 326, 335, 348, 351, 364, 382, 397, 416, 417, 441, 442, 466, 480, 483, 494, 503, 504, 511, 560, 580, 601, 724, 750, 876, 876, 879, 880, 886, 900, 901, 913, 917, 967, 982, 998], "ζ = 1/4*": [32, 44, 49, 70, 87, 99, 109, 119, 123, 130, 138, 144, 153, 159, 170, 174, 189, 200, 203, 209, 228, 234, 244, 247, 257, 274, 282, 287, 296, 310, 322, 325, 341, 348, 355, 360, 379, 389, 405, 410, 427, 444, 460, 480, 486, 494, 502, 508, 519, 564, 583, 602, 730, 750, 871, 875, 878, 880, 889, 897, 906, 915, 919, 952, 992, 1001], "ζ = 1/2": [32, 66, 67, 78, 102, 104, 112, 126, 138, 140, 141, 142, 152, 155, 159, 180, 186, 204, 211, 213, 214, 234, 243, 257, 258, 277, 285, 290, 292, 307, 326, 330, 335, 342, 355, 356, 374, 383, 388, 401, 420, 442, 472, 480, 483, 486, 502, 506, 532, 565, 588, 602, 737, 749, 865, 875, 878, 880, 891, 897, 909, 913, 928, 937, 998, 1004]}, "(0, 0, ζ)": {"ζ = 0": [0, 0, 0, 41, 74, 93, 103, 111, 120, 128, 135, 145, 153, 157, 174, 182, 188, 193, 208, 209, 214, 233, 240, 242, 251, 269, 281, 288, 306, 315, 326, 327, 340, 351, 352, 358, 382, 397, 416, 431, 441, 462, 469, 483, 493, 494, 504, 504, 511, 524, 596, 601, 724, 732, 874, 876, 879, 880, 886, 896, 901, 917, 924, 967, 976, 997], "ζ = 1/4*": [32, 36, 47, 59, 71, 88, 99, 114, 118, 130, 135, 139, 148, 161, 168, 174, 186, 190, 201, 216, 221, 231, 240, 247, 252, 268, 289, 291, 302, 313, 316, 328, 336, 345, 359, 373, 385, 395, 404, 428, 441, 463, 473, 484, 491, 494, 500, 503, 515, 525, 597, 601, 724, 730, 875, 877, 878, 881, 886, 897, 901, 914, 929, 959, 982, 996], "ζ = 1/2": [50, 55, 67, 68, 71, 74, 113, 116, 120, 122, 132, 134, 143, 144, 170, 174, 180, 185, 205, 215, 222, 237, 238, 246, 261, 269, 284, 298, 301, 309, 316, 327, 332, 344, 370, 383, 383, 393, 405, 407, 449, 460, 477, 485, 488, 495, 499, 500, 518, 525, 599, 599, 726, 728, 875, 877, 878, 881, 888, 897, 905, 908, 937, 949, 986, 994]}}, "density_of_states": {"bin_width_cm-1": 100, "percent_of_modes": [8, 20, 17, 15, 11, 8, 1, 3, 7, 10, 1]}, "mean_frequency_cm-1": 416, "mean_frequency_by_element_cm-1": {"K": 110, "Al": 401, "As": 337, "O": 485}, "debye_temperature_of_the_mean_frequency_K": 799, "widest_gap_cm-1": 110, "branch_groups": [{"branches": 50, "range_cm-1": [0, 568], "kinetic_energy_percent": {"O": 57, "As": 20, "K": 12, "Al": 12}}, {"branches": 2, "range_cm-1": [580, 613], "kinetic_energy_percent": {"O": 72, "As": 22}}, {"branches": 2, "range_cm-1": [723, 788], "kinetic_energy_percent": {"O": 87, "As": 11}}, {"branches": 12, "range_cm-1": [849, 1014], "kinetic_energy_percent": {"O": 87, "As": 13}}], "zero_point_energy_meV_per_atom": 77.4, "vibrational_free_energy_meV_per_atom": {"50 K": 77, "100 K": 75, "200 K": 66, "298 K": 50, "600 K": -33, "1000 K": -196}, "vibrational_entropy_J_per_K_mol_atoms": {"50 K": 1.5, "100 K": 5.1, "200 K": 12.5, "298 K": 18.9, "600 K": 33.1, "1000 K": 44.9}, "isochoric_heat_capacity_J_per_K_mol_atoms": {"50 K": 3.0, "100 K": 7.6, "200 K": 14.0, "298 K": 17.7, "600 K": 22.4, "1000 K": 23.9}, "isochoric_specific_heat_at_298_K_J_per_g_K": 0.595, "mean_on_site_force_constant_N_per_m": {"K": 35, "Al": 288, "As": 814, "O": 299}, "rms_displacement_along_one_axis_at_298_K_Å": {"K": 0.197, "Al": 0.071, "As": 0.069, "O": 0.094}, "rms_displacement_along_one_axis_at_0_K_Å": {"K": 0.073, "Al": 0.045, "As": 0.035, "O": 0.058}, "rms_displacement_by_axis_at_298_K_Å": {"K": {"a": 0.186, "b": 0.193, "c": 0.235}, "Al": {"a": 0.071, "b": 0.068, "c": 0.075}, "As": {"a": 0.069, "b": 0.069, "c": 0.068}, "O": {"a": 0.096, "b": 0.094, "c": 0.094}}}, "ground_state": {"method": "r²SCAN", "program": "dft", "energy_above_hull_meV_per_atom": 0, "magnetic_order": "none"}, "notes_on_the_results": {"notes": ["The zone's boundary is listed only where a wave doubles the cell. The softest mode there has 88% of its kinetic energy on K. K moves furthest."]}, "run_times": {"this_property": ["r²SCAN single point, 313 runs: from 9 s (22 atoms, 48 k-points) to 64 s (44 atoms, 24 k-points) on 16 vCPUs (AMD EPYC), summing to 1.7 h.", "r²SCAN DFPT permittivity and Born charges with their ground state (22 atoms, 40 k-points, further k-points of its own for the field's response): 24 s on 16 vCPUs (AMD EPYC).", "phonopy, phonon spectrum and thermal properties from given force constants (22 atoms): 9 s on 4 vCPUs (AMD EPYC).", "phonopy, phonon density of states from given force constants (22 atoms): 4 s on 4 vCPUs (AMD EPYC).", "phonopy, phonon dispersion from given force constants (22 atoms): 1 s on 4 vCPUs (AMD EPYC).", "Together these used 28 vCPU-hours."]}}